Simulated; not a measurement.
{"formula": "PrMgNi4", "space_group": "F-43m", "property": "Bader charges", "method": {"name": "r²SCAN, with Bader's analysis of the density", "program": "our DFT code", "known_error": "In our tests on ten compounds of lanthanides with 4f in the core, our DFT code's charge on the lanthanide was 0.03 to 0.08 e higher than VASP's, and no other element's differed by more."}, "notes": ["A Bader charge is not an oxidation state: in a salt it's usually smaller, and in an alloy it also counts how the atoms share the space.", "Our own script averages the atoms' charges, and gives any maximum of the density on a bond between two like atoms of a non-metal or metalloid to those atoms.", "Electrons between the atoms, as in an electride, count as an atom's unless the density has a maximum there.", "The remaining notes are on the crystal's structure and ground state.", "Pr is calculated as trivalent, with its 4f electrons held in the core, so their moment and levels are left out. Its PAW file is pslibrary's, regenerated with an added f projector that was set by agreement with VASP."], "caution": "The crystal's structure or ground state is in some doubt; see the notes after the results.", "values": {"mean_charges_e": {"Pr": 1.22, "Mg": 1.52, "Ni": -0.68}, "mean_basin_volumes_Å3": {"Pr": 18.7, "Mg": 6.2, "Ni": 15.8}}, "structure": {"cell": {"a": 7.058}, "sites": [["Pr", "4a", 0, 0, 0], ["Mg", "4c", 0.25, 0.25, 0.25], ["Ni", "16e", 0.6231, 0.6231, 0.6231]], "relaxed_in": "r²SCAN", "starting_structure": "a calculated one from the Materials Project"}, "ground_state": {"method": "r²SCAN", "program": "our DFT code", "energy_above_hull_meV_per_atom": 0, "magnetic_order_without_4f_moments": "ferromagnetic", "kind_of_order_is_decided_in_this_method": false}, "notes_on_the_results": {"notes": ["The remaining notes are on the crystal's structure and ground state.", "The magnetic order is undecided, since the lowest states are too close to rank with confidence. DFT often gives a metal weak moments, outside its 4f shells, that the real one lacks, so this one's may not be real."]}, "run_times": {"this_property": ["Our DFT code, r²SCAN single point with Bader charges (6 atoms, 1,024 k-points, spin-polarised): 55 s on 4 vCPUs (AMD EPYC)."]}}